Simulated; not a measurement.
{"formula": "BaCaAg3", "space_group": "Cmcm", "property": "plasma frequency and Fermi velocity", "method": {"name": "r²SCAN", "program": "The DFT code and BoltzTraP2 26.3.1", "known_error": "In our tests on 28 metals, its plasma frequencies missed the measured ones by 13% in the median and were mostly too high, most of all in the magnets Fe and FeSn, at 1.7 and 2.6 times the measured."}, "notes": ["BoltzTraP2 interpolated the bands from 1023 irreducible k-points. The sums over the Fermi surface are at 300 K, without spin–orbit coupling. The plasma frequency is Drude's, unscreened. All electrons are taken to have one mean free path λ, which isn't calculated. Correlations that make electrons heavier are left out."], "values": {"plasma_frequency_eV": 3.89, "rms_fermi_velocity_1e5_m_per_s": 5.93, "resistivity_times_mean_free_path_1e-16_ohm_m2": 20.6, "lowest_plasma_frequency_eV": 3.45, "highest_plasma_frequency_eV": 4.42, "resistivity_times_mean_free_path_along_best_axis_1e-16_ohm_m2": 16.0, "resistivity_times_mean_free_path_along_worst_axis_1e-16_ohm_m2": 26.5}, "structure": {"cell": {"a": 4.25, "b": 28.364, "c": 4.737}, "sites": [["Ba", "4c", 0, 0.0758, 0.25], ["Ca", "4c", 0, 0.7926, 0.25], ["Ag", "4c", 0, 0.3738, 0.25], ["Ag", "4c", 0, 0.4737, 0.25], ["Ag", "4c", 0, 0.6805, 0.25]], "relaxed_in": "r²SCAN", "starting_structure": "a calculated one from the Alexandria database"}, "ground_state": {"method": "r²SCAN", "program": "dft", "energy_above_hull_meV_per_atom": 17, "magnetic_order": "none"}, "notes_on_the_results": {"notes": ["The plasma frequency is 4.42 eV along c, 3.75 along b and 3.45 along a, with a root mean square of 3.89. On their own k-mesh, these sums have 0.47 states per eV and atom at the Fermi level.", "The resistivity times λ is 16.0 × 10⁻¹⁶ Ω m² along c, 21.9 along b and 26.5 along a, with a harmonic mean of 20.6."]}, "run_times": {"this_property": ["r²SCAN single point with band energies, 8 runs (10 atoms, 243 k-points): from 15 s (bands at 162 k-points) to 25 s (bands at 512 k-points) on 16 vCPUs (AMD EPYC), summing to 2.8 min.", "BoltzTraP2, band interpolation and Boltzmann transport, 4 runs (10 atoms, 7 bands): from 6 s (79 irreducible k-points) to 10 s (1,023 irreducible k-points) on 4 vCPUs (AMD EPYC), summing to 28 s.", "Together these used 47 vCPU-minutes."]}}